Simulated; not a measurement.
{"step": "Mo(NH)* → MoN* + H*", "face": "β-Mo₂N(001)", "about": "Part of a network of reactions for the thermal atomic layer deposition of Mo2N on itself. The slab was cut from the crystal at rev-vdW-DF2's lattice (a = 4.244, c = 7.987 Å), and is 10.3 Å thick, with its lowest 67% of atoms held and Mo and N outermost. In rev-vdW-DF2 it had the lowest surface energy of 12 endings with the film's own formula, of 8 low-index faces that aren't polar, each in its smallest cell. In rev-vdW-DF2's tests of this slab with Cl, CO and an adatom, a finer k-mesh than the energies' moved an energy of adsorption by up to 0.03 eV (1.3%), a wider cell (where the site was the same) by 0.01 eV (0.4%), and more held layers by 0.01 eV (0.6%), where the percentages are of those energies' mean size. In rev-vdW-DF2 3.5% of the bulk crystal's phonon modes are imaginary, down to 125i cm⁻¹, so it may distort, though this slab didn't. By that functional's static energies this ending would take up more N wherever the film is stable, so a lone fragment here binds to a face that would probably be partly covered. Vibrations are taken on a rigid slab, so by the reduced mass the stretch of a bond to one of its N, other than H's, can be a quarter or more too low. The film is taken to be this form of the crystal, though it may grow in another, or be amorphous.", "method": "Plane-wave PAW DFT in our DFT code. rev-vdW-DF2 made the structures and vibrations, from starts that learned potentials proposed, and r²SCAN+rVV10, optB88-vdW and RPBE are single points on those structures. optB88-vdW is close kin to rev-vdW-DF2, so their agreement shows little, and RPBE has no dispersion, so it binds large fragments too weakly. A star marks what is adsorbed. Each fragment is alone in its cell on a clean face, where a film that grows is crowded and rough. Energies are electronic, with no zero-point energy unless they say so. The slab is Mo72N36, with its lowest 72 atoms held, in a cell of 1.08 nm² by 27.5 Å, with a dipole correction. Its k-mesh is 2×2 shifted for structures and 3×3 shifted for energies, which are extrapolated from a Gaussian smearing of 0.2 eV. Each energy had a search for lower electronic states. rev-vdW-DF2's also tested for a magnet, and the other methods have spin only where it found one. Wavenumbers are with the slab held still, so by the reduced mass the stretch of a bond to one of its atoms is too low, by up to about half where that atom is much the lighter. Reactants and products are each at their lowest found, and apart, from runs that aren't among those timed here. Atoms count as bonded within 1.22 times the sum of their covalent radii plus 0.1 Å, and hollows of different stacking aren't told apart.", "search": "The learned potential PET-MAD began 18 scans and 40 guesses with the bonds half made, and refined the lowest, which it also tried at 24 other places. Another learned potential climbed from 32 copies of the lowest tops. DFT tried 4 of the lowest paths, and a lower one may exist. Moves between sites and conformers are taken to be faster than the step. One calculator jumped between all these structures, which is the likely cause of any warning on its trajectory's energy.", "known_errors": ["Against 15 barriers of small molecules on Ru, Rh, Ir and NiAl, derived from measurements (three are those of functionals that match molecular beams, one of them RPBE), the mean absolute error was 0.41 eV (46% of the mean size) in rev-vdW-DF2, 0.50 (55%) in r²SCAN+rVV10, 0.35 (39%) in optB88-vdW and 0.16 (18%) in RPBE. On average rev-vdW-DF2 put the 7 from the gas 0.56 eV (77%) too low, the 5 splittings on the surface 0.29 eV (31%) too low and the 3 recombinations 0.28 eV (22%) too high. In rev-vdW-DF2, 29 differences between them of over 0.2 eV (0.87 on average) were 58% off, and 86% had the right sign. So rev-vdW-DF2 missed our pass mark (0.2 eV and 25%, with differences under 50% off and 85% right in sign). RPBE met it. Trends between faces are barely tested. No measured case had a halogen, a precursor or a large ligand, or was on Mo or a silicide.", "In all 26 whole reactions that were checked against tabulated enthalpies (of metal halides, carbonyls and RuO₄), all four methods put the way from the gaseous precursor to the film too far uphill, by a mean 1.6 to 1.9 eV a molecule (47% to 57% of the mean size). Their spread doesn't show this error, and how it's shared among the steps is unknown.", "A random 162 steps were searched again on PET-MAD alone, about three times as hard and from another seed. In rev-vdW-DF2 its top was over 0.1 eV lower (about 14% of a typical barrier) in 24, and that much higher in 11. Only 10 of the lower ones were converged saddles that lead to the products, and those were at most 0.5 eV lower.", "As a test of the program alone, VASP made r²SCAN+rVV10 single points on the same structures for 1099 steps of smaller fragments without spin. Its barriers differed from our DFT code's by a mean 0.004 eV (0.6% of their mean size), and by at most 0.03."], "outcome": "The top is a saddle that was converged on DFT's forces, with a negative curvature along its mode. DFT relaxations from its two sides gave the structures before and after it. Those could stop at 0.05 eV/Å, so either may be a shelf and no true minimum.", "top_above_the_reactants_eV": {"rev-vdW-DF2": 0.9, "r²SCAN+rVV10": 1.0, "optB88-vdW": 0.93, "RPBE": 0.88, "range": "0.12 eV, 13% of their mean size (0.10 eV without RPBE)"}, "reaction_energy_eV": {"rev-vdW-DF2": -0.22, "r²SCAN+rVV10": -0.21, "optB88-vdW": -0.19, "RPBE": -0.07, "range": "0.15 eV, 87% of their mean size (0.03 eV without RPBE)", "signs": "agree"}, "rates": {"about": "By transition-state theory, at kT/h over the highest in free energy of the top and the two sides, with no tunnelling, diffusion or count of equivalent paths. Where two fragments meet, a constant is per site, and is to be multiplied by both coverages. The adsorbate's atoms vibrate harmonically on a rigid slab, with imaginary modes and those under 50 cm⁻¹ raised to that, which understates the entropy of what is loosely bound.", "°C": [200, 300, 400], "forward": {"rev-vdW-DF2_zero_point_change_to_the_top_eV": -0.14, "rev-vdW-DF2_prefactor_over_the_top_at_300_°C_per_s": "5.2e+12", "log10_rate_constant_per_s": {"rev-vdW-DF2": [4.5, 6.0, 7.0], "r²SCAN+rVV10": [3.5, 5.1, 6.3], "optB88-vdW": [4.2, 5.7, 6.8], "RPBE": [4.8, 6.2, 7.2], "range": [1.3, 1.1, 0.9], "range_without_RPBE": [1.0, 0.9, 0.7]}}, "backward": {"rev-vdW-DF2_zero_point_change_to_the_top_eV": -0.01, "rev-vdW-DF2_prefactor_over_the_top_at_300_°C_per_s": "1.4e+13", "log10_rate_constant_per_s": {"rev-vdW-DF2": [1.2, 3.3, 4.8], "r²SCAN+rVV10": [0.2, 2.5, 4.1], "optB88-vdW": [1.2, 3.3, 4.8], "RPBE": [3.0, 4.8, 6.1], "range": [2.8, 2.3, 2.0], "range_without_RPBE": [1.0, 0.8, 0.7]}}}, "in_rev-vdW-DF2": {"apart": {"Mo(NH)*": "Mo to 4 Mo; N to 1 Mo", "MoN*": "Mo to 4 Mo; N to 2 Mo", "H*": "H to 4 Mo"}, "along_the_path": {"before": {"eV_against_the_top_on_the_structures_mesh": -0.9, "parting_N2–H3_Å": 1.03, "bonded": "Mo to 4 Mo; N to 1 Mo"}, "top": {"eV_against_the_top_on_the_structures_mesh": 0.0, "parting_N2–H3_Å": 1.45, "bonded": "Mo to 4 Mo; N to 1 Mo; H to 1 Mo"}, "after": {"eV_against_the_top_on_the_structures_mesh": -1.05, "parting_N2–H3_Å": 3.01, "bonded": "Mo to 4 Mo; N to 1 Mo; H to 4 Mo"}}, "at_the_top": {"bonds_to_the_slab_Å": {"Mo1–Mo(s)": [2.65, 2.67, 2.71, 2.84], "N2–Mo(s)": [2.07], "H3–Mo(s)": [1.84]}, "own_bonds_Å": {"Mo1–N2": 1.78}, "bader_charge_e": -0.45, "bader_charges_e": {"Mo1": 0.51, "N2": -0.95, "H3": -0.01}, "work_function_eV": {"clean": 4.15, "with_it": 4.18}, "d_band_centre_of_the_bonded_atoms_when_clean_eV": -0.3, "largest_move_of_a_slab_atom_Å": 0.16, "wavenumbers_cm-1": "1259i 101 119 168 259 439 509 769 1426", "structure_Å": "Mo1 0.00 0.00 1.54; N2 -1.29 -1.19 1.82; H3 -2.43 -1.89 1.27; Mo(s) -1.45 -1.45 -0.23; Mo(s) 1.56 1.52 -0.27; Mo(s) -1.31 1.49 -0.22; Mo(s) 1.48 -1.37 -0.21"}}, "doubts": ["Some of these results are doubtful; see the notes after them."], "notes_on_the_results": {"doubts": ["Mo(NH)* had the program's warning on its electronic state: density in vacuum."]}, "run_times": ["a search for a fragment's poses with the learned potential PET-MAD (111 atoms): 225 s on 16 vCPUs (Intel Xeon).", "a search for a step's saddles with the learned potential PET-MAD (111 atoms): 1,059 s on 16 vCPUs (AMD EPYC).", "rev-vdW-DF2 search for a saddle and its ends in our DFT code, with the learned potential PET-MAD choosing the steps, 2 runs (111 atoms): 698 to 2,424 s each on 16 vCPUs (AMD EPYC, Intel Xeon).", "rev-vdW-DF2 relaxation of a slab in our DFT code (108 atoms): 56 s on 16 vCPUs (AMD EPYC).", "rev-vdW-DF2 single point on a slab in our DFT code, with a search for lower electronic states, 3 runs (108 to 111 atoms): 31 to 1,487 s each on 16 vCPUs (AMD EPYC, Intel Xeon).", "r²SCAN+rVV10 single point on a slab in our DFT code, with a search for lower electronic states, 2 runs (108 to 111 atoms): 227 to 368 s each on 16 vCPUs (AMD EPYC, Intel Xeon).", "optB88-vdW single point on a slab in our DFT code, with a search for lower electronic states, 2 runs (108 to 111 atoms): 95 to 213 s each on 16 vCPUs (Intel Xeon).", "RPBE single point on a slab in our DFT code, with a search for lower electronic states, 2 runs (108 to 111 atoms): 68 to 122 s each on 16 vCPUs (AMD EPYC, Intel Xeon).", "searches for saddles and their ends with a learned potential, and not DFT (111 atoms): 15 s on one shared H100.", "rev-vdW-DF2 force constants of an adsorbate by finite differences in our DFT code (111 atoms): 258 s on 16 vCPUs (AMD EPYC)."]}